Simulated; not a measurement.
{"formula": "Ca2(C2O4)Cl2·2H2O", "space_group": "C2/m", "property": "band gap", "method": {"name": "HSE06, without phonons or spin–orbit coupling, but for the values that name the coupling", "program": "dft"}, "notes": ["HSE06's band edges were sought on its k-mesh, at points where the ground state's bands lie at or near their edges, and where its own levels pointed to a narrower gap. So a place that symmetry doesn't fix is usually taken from those bands, and is only rough.", "Coordinates of k are in the reciprocal axes of the conventional cell."], "values": {"band_gap_eV": 5.26, "gap_type": "indirect", "valence_top_at": "near k = (0.54, 0.37, −0.22)", "conduction_bottom_at": "Γ", "least_direct_gap_eV": 5.37, "least_direct_gap_at": "near k = (0.03, 0.24, 0)", "band_gap_with_spin_orbit_eV": 5.26}, "structure": {"cell": {"a": 9.779, "b": 7.346, "c": 6.931, "beta": 130.84}, "sites": [["Ca", "4i", 0.1364, 0, 0.8866], ["H", "8j", 0.0903, 0.2722, 0.5282], ["C", "4g", 0, 0.3942, 0], ["O", "4h", 0, 0.1895, 0.5], ["O", "8j", 0.1108, 0.3178, 0.9916], ["Cl", "4i", 0.2362, 0, 0.3784]], "relaxed_in": "r²SCAN", "starting_structure": "a measured one from the Crystallography Open Database"}, "ground_state": {"method": "r²SCAN", "program": "dft", "energy_above_hull_meV_per_atom": 2, "band_gap_eV": 4.07, "magnetic_order": "none"}, "notes_on_the_results": {"notes": ["Spin–orbit coupling doesn't change the gap in r²SCAN on this structure, and so is taken not to change HSE06's."], "on_the_method": {"known_error": "In our tests on crystals other than halides to which it gave 4 to 6 eV, HSE06 missed 14 measured band gaps by 0.4 eV on average, nearly always too narrow, and 28 edges of absorption by as much, either way."}}, "run_times": {"this_property": ["HSE06 single point with band energies (16 atoms, 3×3×3 k-mesh, bands at 8 k-points): 9 s on 16 vCPUs (AMD EPYC).", "r²SCAN+SOC single point with band energies (16 atoms, 45 k-points, with a search for the band edges over many further k-points): 13 s on 16 vCPUs (AMD EPYC).", "Together these used 5.9 vCPU-minutes.", "Of these, the runs added for a study of the band edges with spin–orbit coupling (methods run: r²SCAN+SOC) used 3.5 vCPU-minutes.", "A calculation may also rest on runs that weren't added for it."]}}